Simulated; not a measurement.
{"film": "amorphous InGaZnO₄ of low density (5.53 g/cm³)", "defect": "one added H", "series": "Added H atoms in amorphous InGaZnO₄ of low density (5.53 g/cm³), from site to site", "method": "Plane-wave PAW DFT in our DFT code, at the one k-point (¼, ¼, ¼) and at the film's own fixed lattice. r²SCAN found the structures, with the middle of a smooth cutoff at 330 eV in the searches and then at 540 eV. HSE06, DD-PBE0 and HISS are single points at those structures, at 510 eV. DD-PBE0 has 1/ε∞ = 0.292 of exact exchange, by the film's calculated ε∞, and HISS is a double range-separated hybrid. An even number of electrons was relaxed without spin, and then tested for a lower magnetic state in r²SCAN, but in the hybrids only at saddles with a narrow gap. \"HSE06, relaxed\" is no single point, but has each structure converged again in HSE06. At each charge DFT relaxed starting structures about the site, and for a full shell that stayed there a learned potential proposed more. The lowest form at the site was taken, which needn't be the lowest in the cell. Where hops were searched, it then settled, step by step, into any lower minimum that it reaches with its electrons kept, either over less than 0.2 eV or, if that minimum is no hop away, by a way no higher than its lowest hop. Values are for the settled form unless they say otherwise. H was searched throughout one sphere, of radius 3.5 Å about an O, so its forms lie at different places. At +1 it's a hydroxyl. At −1 it was searched as H⁻ on metal, and separately as a hydroxyl beside two electrons that metals trap within 4.2 Å of the H, and a level takes the lower of those in each method unless it says otherwise. That second search mostly began by drawing two metals together as the O between them made way. It had no learned potential, hops or settling, so how fast its form arises is unknown, and charge 0 wasn't started from it. A hop moves an O or H by over 1.5 Å to another site, or changes what an H is bonded to. It keeps any trapped electrons at every minimum and saddle on its way, and in r²SCAN has a barrier back of at least 0.15 eV. Its barrier is r²SCAN's highest saddle over the start, with no zero-point energy or correction for images. Where it has several, those within 0.1 eV of that one were tested too, and some lower ones, as where its prefactor is large. Its rate adds the waiting time over any of them that lengthens the wait by a quarter or more in some method. An untested one may still be the slowest. A rate is along that one way, and counts no time in any minimum but the start. A hop's end may fall further. A single hop may be undone, so these aren't the activation energies of diffusion. Climbing-image nudged elastic bands (NEBs) ran towards the likeliest neighbouring minima. A saddle was sought at each hump, and any that converged was relaxed down both sides, until saddles, or NEBs with no hump, joined the two ends, or a few rounds had run. The lowest hops found are given, with each sort of end in turn. Rates are from harmonic transition-state theory with quantum modes and no thermal expansion, times Skodje and Truhlar's tunnelling factor for a parabolic barrier. A prefactor is one saddle's rate divided by exp(−barrier/kT), so it includes the zero-point energy, which the barrier leaves out. Every method's rate has r²SCAN's prefactor, in which any other mode within 15 cm⁻¹ of zero counts as 15. The modes are the whole cell's, at the lower cutoff. Structures and charges are r²SCAN's. In, Ga and Zn count as bonded to O within 2.65, 2.35 and 2.5 Å, and to H within 2.45, 2.2 and 2.25. A bond to O is broken or made if it passes that by 0.15 Å on both sides. Coordinates are in Å from the O, the vacant site, the H or the middle of two H.", "film's_making": "The film is modelled by 8 cubic, periodic and stoichiometric cells of 168 atoms, with no surface and no hydrogen of their own. A learned potential cooled each from a melt, at 10 K/ps from 1,900 to 700 K, in a swollen box that it then released, which left it less dense, with wider voids. r²SCAN relaxed the cells to zero pressure, though a cube keeps a shear stress of about 1 GPa, and aged them: it put a vacancy (neutral, and +2) or a proton at each O, or a hydride beside each metal atom, relaxed, undid that and relaxed again, and kept any form that was over 0.04 eV lower with no O–O or metal–metal bond. A wider search can still find lower ones. A sputtered or ALD film isn't made so, and its structure may differ.", "known_errors": "At 34 sites r²SCAN's search was repeated with twice the effort and another seed. Of their 50 lowest barriers, 37 stayed within 0.05 eV. The rest moved by a median of 24%, and three several-fold, mostly as the defect began in another form. At the full cutoff and with opposite finite differences, 12 hops' r²SCAN prefactors moved by 0.08 of a decade (root mean square; 20%), but the harmonic approximation itself wasn't tested. Converged again in cells eight times as large, in r²SCAN at the lower cutoff, 61 barriers moved by 0.10 eV (root mean square; 12% of their mean), and most where the defect rearranges the film widely. Nine more had saddles whose filled level lay over r²SCAN's conduction edge or within 0.3 eV of it, and at least four of those ionised. Even with their electrons kept at the defect, the nine fell by 25% on average (17% in HSE06 at those structures), and two by over 75%. At the same structures, 31 r²SCAN barriers differed in VASP by 0.05 eV (root mean square; 6%). Against the RPA at the same structures, 36 barriers of defects with H were on average 12% lower in r²SCAN, and 7 to 8% in HSE06 and DD-PBE0, while HISS's scattered by 12%. For 24 of bare vacancies, the root mean square difference was 5% in HSE06 and DD-PBE0, 10% in r²SCAN and 14% in HISS. ", "lab_check": "We found no measurement of single hops in a film, or of H⁻'s, so only H⁺'s long-range diffusion was tested. For H⁺ in crystalline In₂O₃, HSE06's diffusivity at 450 °C was 6 times the measured one, within our bar of 30 times, but its activation energy was 44% (0.21 eV) too high, which misses our bar of 25%. In amorphous InGaZnO₄, HSE06's diffusivity (a geometric mean of eight cells) was off from four measured ones by a factor of 12 (from the logarithms' root mean square), within the bar of 30, being about 12 times too low at 100 °C and 19 times too high at 400. Its activation energy was 54% (0.44 eV) over the slope through those four, which misses the bar of 25%, and the other methods' were 46 to 68% over. The search was widened after the first comparison, in which HSE06 had a factor of 14 and 61%. The four are from one study, by way of a later paper's figure, of films rich in H whose ratio we took to be 1:1:1, and don't lie on one line: deuterium's slope up to 200 °C is 0.89 eV, and H's from 300 °C is 1.29. In crystalline ZnO, where we set no bar as measured slopes disagree, HSE06's diffusivity at 300 °C was about 85 times two measured ones, which traps may lower. Models of films' anneals and transistors' drift that were built on like calculations have missed their tests against measurements.", "cell": {"atoms": "In24 Ga24 Zn24 O96", "side_Å": 13.11, "film's_density_g/cm³": 5.53}, "site": "cell 1, site 111, an O that was chosen at random, apart from its cell's others", "charges": [{"charge": "+1", "start": {"hydrogen_is": "a hydroxyl", "hydrogen": [{"nearest_O_Å": 0.98, "next_O_Å": 1.93, "between_those_O_Å": 2.86, "nearest_O's_metals": "Ga at 1.87 Å (4 O), In at 2.22 Å (6 O)", "Bader_charge_e": 0.62}]}, "search": "17 relaxations at neighbouring places, 22 NEBs and 24 saddles", "hops": [{"hop": "the proton moves to another O", "saddles_on_the_way": 1, "H_moves_Å": [1.85], "film's_change": {"furthest_move": "O by 0.54 Å", "move_over_0.5_Å": "1 O and 1 Ga", "bonds_broken": "1 Ga–O and 1 Zn–O", "bonds_made": "1 Ga–O"}, "saddle": {"its_unstable_mode_moves_most": "H", "hydrogen": [{"nearest_O_Å": 1.222, "next_O_Å": 1.26, "between_those_O_Å": 2.39, "nearest_O's_metals": "Zn at 2.02 Å (4 O), In at 2.19 Å (6 O), In at 2.24 Å (6 O)", "Bader_charge_e": 0.61}], "atoms_within_3.5_Å_of_the_moving_H_xyz": "H 0.00 0.00 0.00; O -0.89 0.18 -0.82; O 1.23 0.10 0.27; In 1.10 0.40 -1.84; Zn -1.42 1.99 -0.08; O -0.87 1.71 1.75; Ga 2.12 -1.36 0.92; O 1.51 -2.83 -0.04; In -2.93 -0.44 -1.30; O 1.86 2.29 -1.36; O 0.54 -1.52 -2.84; O 1.30 -1.58 2.58; O -2.85 -0.40 1.87", "imaginary_wavenumber_cm⁻¹": 1210}, "end": {"hydrogen_is": "a hydroxyl", "hydrogen": [{"nearest_O_Å": 0.971, "next_O_Å": 2.43, "between_those_O_Å": 2.94, "nearest_O's_metals": "Zn at 2.17 Å (4 O), In at 2.24 Å (6 O), In at 2.24 Å (6 O)", "Bader_charge_e": 0.59}]}, "end_over_the_start_eV": {"r²SCAN": 0.11, "HSE06": 0.1, "DD-PBE0": 0.1, "HISS": 0.1, "HSE06, relaxed": 0.09}, "barrier_eV": {"r²SCAN": 0.88, "HSE06": 0.89, "DD-PBE0": 0.92, "HISS": 0.96, "HSE06, relaxed": 0.89}, "barrier's_range_across_methods": {"eV": 0.08, "percent_of_their_mean": 9}, "repeats": [{"method": "Exact exchange with RPA correlation in our DFT code, on r²SCAN's orbitals, with a screening cutoff of 200 eV and at the same k-point and structures. The program warns of so coarse a mesh, but in one InGaZnO₄ cell a 2×2×2 one moved a level and two barriers by under 0.01 eV (about 1% of a barrier).", "barrier_eV": 0.99}], "zero-point_change_eV": -0.12, "rates": {"100 °C": {"prefactor_THz": 1200.0, "log10_of_the_rate_per_second": {"r²SCAN": 3.2, "HSE06": 3.0, "DD-PBE0": 2.7, "HISS": 2.1, "HSE06, relaxed": 3.0}, "range_in_decades": 1.1, "H's_rate_over_D's": 6.9}, "250 °C": {"prefactor_THz": 250.0, "log10_of_the_rate_per_second": {"r²SCAN": 5.9, "HSE06": 5.8, "DD-PBE0": 5.6, "HISS": 5.1, "HSE06, relaxed": 5.8}, "range_in_decades": 0.8, "H's_rate_over_D's": 3.4}, "400 °C": {"prefactor_THz": 120.0, "log10_of_the_rate_per_second": {"r²SCAN": 7.5, "HSE06": 7.4, "DD-PBE0": 7.2, "HISS": 6.9, "HSE06, relaxed": 7.4}, "range_in_decades": 0.6, "H's_rate_over_D's": 2.6}}}, {"hop": "the proton moves to another O", "saddles_on_the_way": 1, "H_moves_Å": [2.41], "film's_change": {"furthest_move": "Ga by 0.33 Å", "bonds_made": "1 Ga–O"}, "saddle": {"its_unstable_mode_moves_most": "H", "hydrogen": [{"nearest_O_Å": 1.125, "next_O_Å": 1.34, "between_those_O_Å": 2.4, "nearest_O's_metals": "Ga at 1.89 Å (4 O), Ga at 1.94 Å (4 O)", "Bader_charge_e": 0.63}], "atoms_within_3.5_Å_of_the_moving_H_xyz": "H 0.00 0.00 0.00; O 0.27 1.03 0.36; O -0.07 -0.96 -0.94; Ga 1.17 1.06 -1.36; Ga -1.43 1.80 0.64; Ga 0.48 -2.59 -0.38; O -2.65 0.46 0.38; O 1.74 -1.10 1.93; O 0.07 1.06 -2.79; O 2.74 0.06 -1.37; O -0.42 -2.80 1.25; In -0.75 -0.88 -2.97; O -1.50 2.98 -0.77", "imaginary_wavenumber_cm⁻¹": 556}, "end": {"hydrogen_is": "a hydroxyl", "hydrogen": [{"nearest_O_Å": 0.986, "next_O_Å": 1.89, "between_those_O_Å": 2.82, "nearest_O's_metals": "Ga at 1.94 Å (4 O), Ga at 1.99 Å (5 O), In at 2.41 Å (6 O)", "Bader_charge_e": 0.62}]}, "end_over_the_start_eV": {"r²SCAN": 0.57, "HSE06": 0.62, "DD-PBE0": 0.64, "HISS": 0.71, "HSE06, relaxed": 0.63}, "barrier_eV": {"r²SCAN": 0.99, "HSE06": 0.98, "DD-PBE0": 0.99, "HISS": 1.01, "HSE06, relaxed": 0.98}, "barrier's_range_across_methods": {"eV": 0.04, "percent_of_their_mean": 4}, "zero-point_change_eV": -0.11, "rates": {"100 °C": {"prefactor_THz": 400.0, "log10_of_the_rate_per_second": {"r²SCAN": 1.3, "HSE06": 1.4, "DD-PBE0": 1.3, "HISS": 0.9, "HSE06, relaxed": 1.4}, "range_in_decades": 0.5, "H's_rate_over_D's": 3.3}, "250 °C": {"prefactor_THz": 160.0, "log10_of_the_rate_per_second": {"r²SCAN": 4.7, "HSE06": 4.8, "DD-PBE0": 4.7, "HISS": 4.4, "HSE06, relaxed": 4.8}, "range_in_decades": 0.4, "H's_rate_over_D's": 2.4}, "400 °C": {"prefactor_THz": 100.0, "log10_of_the_rate_per_second": {"r²SCAN": 6.6, "HSE06": 6.7, "DD-PBE0": 6.6, "HISS": 6.4, "HSE06, relaxed": 6.7}, "range_in_decades": 0.3, "H's_rate_over_D's": 2.0}}}, {"hop": "the proton moves to another O", "saddles_on_the_way": 1, "H_moves_Å": [3.67], "film's_change": {"furthest_move": "Zn by 1.41 Å", "move_over_0.5_Å": "1 Zn and 1 O", "bonds_broken": "1 In–O and 1 Zn–O", "bonds_made": "1 Ga–O and 1 Zn–O"}, "saddle": {"its_unstable_mode_moves_most": "H", "hydrogen": [{"nearest_O_Å": 1.096, "next_O_Å": 1.4, "between_those_O_Å": 2.45, "nearest_O's_metals": "Ga at 2.04 Å (5 O), Zn at 2.20 Å (4 O), In at 2.21 Å (5 O)", "Bader_charge_e": 0.6}], "atoms_within_3.5_Å_of_the_moving_H_xyz": "H 0.00 0.00 0.00; O 0.92 0.54 -0.26; O -1.35 -0.35 0.00; Ga -0.64 1.86 -0.19; Zn 1.12 -1.49 -1.08; Ga -1.09 -2.03 0.67; O 0.76 -2.20 0.70; O -0.45 -1.76 -2.21; O -1.61 1.69 -1.70; O -1.17 2.13 1.56; O 0.16 -0.53 2.91; In -2.25 -0.31 -1.94; In 1.98 -1.15 2.09; In 2.30 2.23 0.09; O 0.56 3.35 -0.23", "imaginary_wavenumber_cm⁻¹": 394}, "end": {"hydrogen_is": "a hydroxyl", "hydrogen": [{"nearest_O_Å": 0.979, "next_O_Å": 1.82, "between_those_O_Å": 2.78, "nearest_O's_metals": "Ga at 1.90 Å (5 O), In at 2.13 Å (5 O)", "Bader_charge_e": 0.61}]}, "end_over_the_start_eV": {"r²SCAN": 0.95, "HSE06": 0.92, "DD-PBE0": 0.9, "HISS": 0.86, "HSE06, relaxed": 0.89}, "barrier_eV": {"r²SCAN": 1.52, "HSE06": 1.55, "DD-PBE0": 1.56, "HISS": 1.62, "HSE06, relaxed": 1.56}, "barrier's_range_across_methods": {"eV": 0.09, "percent_of_their_mean": 6}, "zero-point_change_eV": -0.09, "rates": {"100 °C": {"prefactor_THz": 100.0, "log10_of_the_rate_per_second": {"r²SCAN": -6.6, "HSE06": -6.9, "DD-PBE0": -7.1, "HISS": -7.8, "HSE06, relaxed": -7.1}, "range_in_decades": 1.3, "H's_rate_over_D's": 2.8}, "250 °C": {"prefactor_THz": 46.0, "log10_of_the_rate_per_second": {"r²SCAN": -1.0, "HSE06": -1.3, "DD-PBE0": -1.4, "HISS": -1.9, "HSE06, relaxed": -1.4}, "range_in_decades": 0.9, "H's_rate_over_D's": 2.1}, "400 °C": {"prefactor_THz": 30.0, "log10_of_the_rate_per_second": {"r²SCAN": 2.1, "HSE06": 1.9, "DD-PBE0": 1.8, "HISS": 1.4, "HSE06, relaxed": 1.8}, "range_in_decades": 0.7, "H's_rate_over_D's": 1.8}}}]}, {"charge": "−1", "start": {"hydrogen_is": "H on metal", "hydrogen": [{"nearest_O_Å": 2.479, "its_metals": "Ga at 1.67 Å (4 O), Ga at 1.97 Å (4 O)", "Bader_charge_e": -0.48}]}, "search": "41 relaxations at neighbouring places, 20 NEBs and 21 saddles", "ionising": "It can give electrons to the conduction band, as it becomes a hydroxyl. In r²SCAN the lowest such way found has its top 1.60 eV over the start. That is only an upper bound, and has no rate, since the band lies well over its true edge at this k-point.", "hops": [{"hop": "H moves among the metals", "saddles_on_the_way": 2, "H_moves_Å": [3.29], "film's_change": {"furthest_move": "O by 1.13 Å", "move_over_0.5_Å": "9 O, 1 In and 1 Ga", "bonds_broken": "1 In–O, 1 Ga–O and 4 Zn–O", "bonds_made": "3 In–O, 1 Ga–O and 2 Zn–O"}, "saddle": {"its_unstable_mode_moves_most": "H", "hydrogen": [{"nearest_O_Å": 2.238, "its_metals": "Ga at 1.76 Å (4 O), Zn at 1.93 Å (4 O)", "Bader_charge_e": -0.45}], "atoms_within_3.5_Å_of_the_moving_H_xyz": "H 0.00 0.00 0.00; Ga 0.33 -0.79 1.53; Zn 0.07 -1.73 -0.85; O -1.24 -1.70 0.78; O 1.84 0.37 1.53; O 2.02 -0.90 -1.15; Ga 2.60 0.54 -0.12; Zn -2.60 -0.30 0.48; O 2.03 2.16 -0.75; O -2.54 1.63 0.78; O 1.40 -2.34 1.59; O 0.09 -1.81 -2.83; O -0.14 -0.51 3.33", "imaginary_wavenumber_cm⁻¹": 98}, "end": {"hydrogen_is": "H on metal", "hydrogen": [{"nearest_O_Å": 2.618, "its_metals": "Zn at 1.75 Å (4 O), In at 1.95 Å (5 O)", "Bader_charge_e": -0.47}]}, "end_over_the_start_eV": {"r²SCAN": -0.34, "HSE06": -0.32, "DD-PBE0": -0.33, "HISS": -0.41, "HSE06, relaxed": -0.32}, "barrier_eV": {"r²SCAN": 0.57, "HSE06": 0.62, "DD-PBE0": 0.61, "HISS": 0.59, "HSE06, relaxed": 0.62}, "barrier's_range_across_methods": {"eV": 0.04, "percent_of_their_mean": 7}, "repeats": [{"method": "Exact exchange with RPA correlation in our DFT code, on r²SCAN's orbitals, with a screening cutoff of 200 eV and at the same k-point and structures. The program warns of so coarse a mesh, but in one InGaZnO₄ cell a 2×2×2 one moved a level and two barriers by under 0.01 eV (about 1% of a barrier).", "barrier_eV": 0.67}], "zero-point_change_eV": 0.01, "rates": {"100 °C": {"prefactor_THz": 1.2, "log10_of_the_rate_per_second": {"r²SCAN": 4.3, "HSE06": 3.7, "DD-PBE0": 3.9, "HISS": 4.1, "HSE06, relaxed": 3.7}, "range_in_decades": 0.6, "H's_rate_over_D's": 1.1}, "250 °C": {"prefactor_THz": 1.2, "log10_of_the_rate_per_second": {"r²SCAN": 6.6, "HSE06": 6.1, "DD-PBE0": 6.3, "HISS": 6.4, "HSE06, relaxed": 6.1}, "range_in_decades": 0.4, "H's_rate_over_D's": 1.1}, "400 °C": {"prefactor_THz": 1.2, "log10_of_the_rate_per_second": {"r²SCAN": 7.8, "HSE06": 7.5, "DD-PBE0": 7.6, "HISS": 7.7, "HSE06, relaxed": 7.5}, "range_in_decades": 0.3, "H's_rate_over_D's": 1.1}}}, {"hop": "H moves among the metals", "saddles_on_the_way": 1, "H_moves_Å": [3.29], "film's_change": {"furthest_move": "O by 1.12 Å", "move_over_0.5_Å": "6 O and 1 Ga", "bonds_broken": "4 Zn–O", "bonds_made": "1 Zn–O"}, "saddle": {"its_unstable_mode_moves_most": "H", "hydrogen": [{"nearest_O_Å": 2.343, "its_metals": "Ga at 1.72 Å (4 O)", "Bader_charge_e": -0.47}], "atoms_within_3.5_Å_of_the_moving_H_xyz": "H 0.00 0.00 0.00; Ga 1.63 0.30 -0.45; Zn 0.41 -2.04 -1.02; O 0.81 -0.23 -2.19; O 1.89 0.88 1.37; Zn 1.42 -1.52 1.65; Zn -0.86 0.78 -2.43; O 2.39 -1.40 -0.17; O -0.24 -0.95 2.67; In -1.98 0.27 2.05; O -2.46 0.14 -1.50; O 0.23 -3.01 1.01; Ga -2.77 -1.50 -0.76; O -2.69 -1.47 1.12; O -1.45 -2.54 -1.47; Zn 0.78 0.73 3.24; O 0.44 3.37 0.72", "imaginary_wavenumber_cm⁻¹": 192}, "end": {"hydrogen_is": "H on metal", "hydrogen": [{"nearest_O_Å": 2.276, "its_metals": "Zn at 1.58 Å (3 O), Zn at 1.89 Å (4 O), Ga at 1.97 Å (4 O)", "Bader_charge_e": -0.44}]}, "end_over_the_start_eV": {"r²SCAN": -0.18, "HSE06": -0.23, "DD-PBE0": -0.28, "HISS": -0.43, "HSE06, relaxed": -0.25}, "barrier_eV": {"r²SCAN": 0.67, "HSE06": 0.64, "DD-PBE0": 0.65, "HISS": 0.71, "HSE06, relaxed": 0.65}, "barrier's_range_across_methods": {"eV": 0.06, "percent_of_their_mean": 9}, "zero-point_change_eV": -0.06, "rates": {"100 °C": {"prefactor_THz": 200.0, "log10_of_the_rate_per_second": {"r²SCAN": 5.2, "HSE06": 5.6, "DD-PBE0": 5.5, "HISS": 4.7, "HSE06, relaxed": 5.5}, "range_in_decades": 0.8, "H's_rate_over_D's": 1.4}, "250 °C": {"prefactor_THz": 150.0, "log10_of_the_rate_per_second": {"r²SCAN": 7.7, "HSE06": 8.0, "DD-PBE0": 7.9, "HISS": 7.4, "HSE06, relaxed": 7.9}, "range_in_decades": 0.6, "H's_rate_over_D's": 1.3}, "400 °C": {"prefactor_THz": 140.0, "log10_of_the_rate_per_second": {"r²SCAN": 9.1, "HSE06": 9.3, "DD-PBE0": 9.3, "HISS": 8.8, "HSE06, relaxed": 9.2}, "range_in_decades": 0.5, "H's_rate_over_D's": 1.2}}}]}], "note_on_the_runs": "A run of rough relaxations has up to four, with the time of all and the steps of the longest.", "run_times": ["rough r²SCAN relaxations of a search, in our DFT code, 17 runs (169 atoms): 97 to 631 s each on 8 vCPUs (AMD EPYC, Intel Xeon).", "rough r²SCAN bands, with their saddles and descents, in our DFT code, 42 runs (169 atoms): 176 to 2,524 s each on 8 vCPUs (AMD EPYC).", "r²SCAN saddle search and single point, in our DFT code, 6 runs (169 atoms): 241 to 771 s each on 8 vCPUs (AMD EPYC).", "single points in HSE06, DD-PBE0, HISS, with the search for lower states, in our DFT code, 10 runs (169 atoms): 39 to 57 s each on one H200.", "HSE06 saddle search and single point, in our DFT code, 5 runs (169 atoms): 29 to 39 s each on one H200.", "r²SCAN relaxation and single point, in our DFT code, 5 runs (169 atoms): 144 to 232 s each on 8 vCPUs (AMD EPYC).", "HSE06 relaxation and single point, in our DFT code, 5 runs (169 atoms): 22 to 27 s each on one H200.", "the whole cell's rough r²SCAN force constants, by finite differences, in our DFT code, 7 runs (169 atoms): 179 to 234 s each on one H200.", "single point with r²SCAN, then the RPA, in our DFT code, 4 runs (169 atoms): 96 to 100 s each on one H200."]}